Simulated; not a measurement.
{"formula": "In2S3", "space_group": "I4_1/amd", "property": "point defect", "of": {"defect": "Zn on In's site", "site": ["In", "8e", 0, 0.25, 0.2045]}, "method": {"name": "r²SCAN supercell at one k-point, searched from several starting structures in PBEsol, corrected for its size, and set against HSE06's band edges", "program": "VASP 6.6.1, with our DFT code for the band edges and the permittivity, and pydefect 0.10.1 for the correction", "known_error": "Twenty-four acceptors' levels were 0.26 eV from measured ones on average, and mostly too deep, and localised holes were up to 0.8 eV too deep; formation energies were 0.5 eV off for Schottky and Frenkel pairs, nearly all in halides, and a like calculation of neutral oxygen vacancies was 0.8 eV off."}, "notes": ["The remaining notes are on the crystal's structure and ground state.", "The gap in r²SCAN is typically 20 to 30% too narrow, by our tests."], "caution": "Some of these results are doubtful; see the notes after them.", "structure": {"origin_choice": 2, "cell": {"a": 7.678, "c": 32.653}, "sites": [["In", "8c", 0, 0, 0], ["In", "8e", 0, 0.25, 0.2045], ["In", "16h", 0, 0.018, 0.6679], ["S", "16h", 0, 0.0066, 0.7493], ["S", "16h", 0, 0.0118, 0.0778], ["S", "16h", 0, 0.0217, 0.4129]], "relaxed_in": "r²SCAN", "starting_structure": "a measured one from the Crystallography Open Database"}, "values": {"host_band_gap_eV": 1.87, "stable_charges": null, "transition_levels": [{"charges": "+2/+1", "above_valence_band_eV": null, "below_conduction_band_eV": null}, {"charges": "+1/0", "above_valence_band_eV": null, "below_conduction_band_eV": null}, {"charges": "0/-1", "above_valence_band_eV": 0.55, "below_conduction_band_eV": 1.32, "kind": "hole localised at the defect"}], "formation_energy_with_fermi_level_at_valence_band_top_eV": {"+2": 0.49, "+1": null, "0": 1.07, "-1": 1.62}, "formation_energy_with_fermi_level_in_mid_gap_eV": 0.68, "growth_for_these_energies": {"favours_the_defect": "most", "chemical_potentials_from_elements_at_0_K_eV": {"Zn": -1.96, "In": -1.92}, "in_equilibrium_with": ["elemental S", "solid ZnS from the Materials Project"]}, "unpaired_electrons": {"+2": 1, "+1": 0, "0": 1, "-1": 0}, "capture_of_a_carrier": {"charge_before": 0, "captures": "electron", "zero_phonon_line_eV": 1.32, "relaxation_energy_eV": 0.76, "mean_phonon_energy_meV": 25, "huang_rhys_factor": 29.9, "classical_barrier_to_nonradiative_capture_eV": 0.11, "emission_peak_if_radiative_eV": 0.56, "emission_width_at_300_K_eV": 0.48}}, "ground_state": {"method": "r²SCAN", "program": "our DFT code", "energy_above_hull_meV_per_atom": 0, "magnetic_order": "none"}, "notes_on_the_results": {"notes": ["Charges from +3 to −1 were calculated, in a supercell of 80 atoms whose images lie 10.9 Å apart. There, at one mean-value k-point, away from Γ, VASP relaxed 17 defect structures with PBEsol, and then, with r²SCAN, the best at each charge that the defect held. A relaxation stops, often at its first step in the second functional, once it is predicted to gain under 4 meV more in the first or 8 meV in the second, and that gain is counted. One that runs out of steps may have up to 50 meV left. The size correction (after Kumagai and Oba) uses a static permittivity of 12.2 to 12.8 by axis. Of three sites it is on the one that is lowest at a charge of −1, by 0.62 and 0.65 eV in PBEsol. Its other charges were started only there, and on another site its levels may differ.", "Aligned by the mean electrostatic potential, HSE06's valence-band top lies 0.39 eV below r²SCAN's, and its conduction-band bottom 0.08 eV above r²SCAN's, whose gap is 1.40 eV with the supercell's settings. Unless it is said below, a deep level stays put while those edges move, so its depth changes by that edge's shift.", "At the level (0/−1) the hole is localised on a pair of S that were 3.63 Å apart. Its energy is taken from the orbital that it empties, in the distorted cell with that orbital filled, since r²SCAN would spread it out, and moves with the valence-band top from r²SCAN to HSE06.", "At a charge of −1, it has 4 S at 2.39 Å, where In had 4 S at 2.49 Å. At a charge of +2, with one unpaired electron and 90% of the atoms' spin on two S, it has 4 S at 2.22 to 2.48 Å, where In had 4 S at 2.49 Å, and lies 0.7 Å off the site, and 2 S atoms have moved 1.0 Å towards the defect's site, and two S have formed a bond of 1.99 Å. At a charge of 0 the defect has the localised hole. It is shared by two S, which close from 3.63 to 3.23 Å and hold 43% of its orbital each.", "At a charge of 0 the defect can capture an electron from the conduction-band bottom, which frees 1.32 eV. The atoms then move, by 4.6 amu^½ Å in mass-weighted distance, and give 0.76 eV to phonons, so the emission peaks at 0.56 eV. Of that relaxation, 0.12 eV is the correction for the cell's size, mostly for the ions' polarisation beyond it. The motion and its forces are only those within the cell. By the forces that set off that motion, the phonons' mean energy is 25 meV, and so the Huang–Rhys factor is 30. That makes the band 0.33 eV wide at half its height in the cold, and 0.48 eV at 300 K. The two states' parabolas cross 0.11 eV up, which is the classical barrier to capture without light. Any error in HSE06's gap passes into these energies. Stiff modes rule the phonons' mean energy, so the Huang–Rhys factor is a lower bound. In our tests in GaN, this method's emission peaks were 0.15 to 0.9 eV too low.", "The closed shell at a charge of +1 came out unstable beside a stable open one, from whose structure it wasn't started. So a lower form or spin of it may have been missed, and its energy and levels aren't settled. By this method a hole also traps itself in the perfect crystal, by 0.33 eV, so no more than the rest of its depth binds it to the defect.", "These numbers aren't settled, and are only for information. The charges that came out stable are +2, 0 and −1. With the Fermi level at the valence-band top, the formation energy came out at 1.02 eV at a charge of +1. Counted from the valence-band top, the runs put the level (+2/0) at 0.29 eV.", "With the Fermi level less than 0.25 eV below the conduction-band bottom its energy is below zero, so it would form until it had pushed the Fermi level back.", "Its structure at a charge of +1 isn't described here, and may differ by bonds that are broken or made. Only the nearest neighbours are listed, so longer bonds may be left out."]}, "run_times": {"this_property": ["Our DFT code, r²SCAN single point (40 atoms, 9 k-points): 25 s on 4 vCPUs (Intel Xeon Platinum 8259CL).", "Our DFT code, HSE06 single point with band energies (40 atoms, 9 k-points, bands at 1 k-point): 75 s on 32 vCPUs (AMD EPYC).", "Our DFT code, r²SCAN single point with band energies (40 atoms, 25 k-points, bands at 4 k-points): 55 s on 4 vCPUs (Intel Xeon Platinum 8259CL).", "Our DFT code, r²SCAN DFPT Γ-point phonons, permittivity and Born charges with their ground state (40 atoms, 25 k-points, further k-points of its own for the field's response): 10 s on one H100 GPU.", "pydefect, finite-size charge corrections, 22 runs: 2 to 4 s each on 4 vCPUs (AMD EPYC), summing to 65 s.", "Its runs, timed or not, include those on the perfect crystal, and any on an element, but not those behind its hull of competing phases."]}}